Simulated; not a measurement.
{"formula": "SrHfGeO5", "space_group": "C2/c", "property": "Seebeck coefficient against doping and temperature", "of": {"carriers": "electrons"}, "method": {"name": "Boltzmann equation at a constant relaxation time, on HSE06's bands with spin–orbit coupling, as our own script fitted them to its levels and r²SCAN's", "program": "The DFT code and BoltzTraP2 26.3.1", "known_error": "In our only tests with gaps over 1 eV in r²SCAN, on three oxides and TiCoSb, whose gaps reach 2.2 eV, it fell short of all 14 measured coefficients, typically by a third."}, "notes": ["BoltzTraP2 interpolated the bands from 440 k-points that symmetry leaves distinct, and misses further points near the edges by about 2 meV.", "Each mass is that of one parabolic band with as many electrons and the same conductivity or Seebeck coefficient.", "The values without an axis are for grains of all orientations side by side. In so low a symmetry the axes are the conductivity's principal ones, which are found anew at each doping and temperature.", "While one sign of carrier conducts, the coefficient depends on how the relaxation time changes with energy, and not on its length. The second set of values has scattering in proportion to the density of states, which in doped crystals missed measurements by more, nearly always falling short, and sometimes had the wrong sign.", "The highest power factor is sought among the dopings of 10¹⁷ to 10²¹ per cm³ that give the coefficient the carriers' own sign, and leave the Fermi level within 0.5 eV of the gap.", "Doping only moves the Fermi level in the static crystal's bands, which is crude at 10²¹ per cm³. Phonon drag and polarons are left out, and whether the crystal can be so doped or so heated isn't calculated.", "The remaining notes are on the crystal's structure and ground state.", "The gap in r²SCAN is typically 20 to 30% too narrow, by our tests."], "caution": "Some of these results are doubtful; see the notes after them.", "structure": {"cell": {"a": 6.971, "b": 9.315, "c": 7.512, "beta": 113.49}, "sites": [["Sr", "4e", 0, 0.3304, 0.25], ["Hf", "4a", 0, 0, 0], ["Ge", "4e", 0, 0.6827, 0.25], ["O", "4e", 0, 0.074, 0.25], ["O", "8f", 0.1006, 0.2095, 0.6143], ["O", "8f", 0.1856, 0.4344, 0.9128]], "relaxed_in": "r²SCAN", "starting_structure": "a calculated one from the Alexandria database"}, "values": {"net_doping_per_cm3": [1e+18, 1e+19, 1e+20, 1e+21], "seebeck_coefficient_microvolt_per_K": {"300 K": [-387, -198, -61, null], "600 K": [-478, -283, -114, null], "900 K": [-532, -336, -155, null]}, "seebeck_coefficient_with_scattering_by_density_of_states_microvolt_per_K": {"300 K": [-337, -155, -37, null], "600 K": [-427, -234, -75, null], "900 K": [-479, -283, -108, null]}, "seebeck_coefficient_by_axis_microvolt_per_K": {"best conducting": {"300 K": [-388, -198, -62, null], "600 K": [-479, -284, -114, null], "900 K": [-533, -336, -155, null]}, "second": {"300 K": [-387, -198, -61, null], "600 K": [-478, -283, -113, null], "900 K": [-532, -335, -154, null]}, "third": {"300 K": [-387, -198, -62, null], "600 K": [-478, -284, -114, null], "900 K": [-533, -336, -155, null]}}, "conductivity_over_relaxation_time_1e18_per_ohm_m_s": {"300 K": [0.063, 0.62, 5.8, null], "600 K": [0.06, 0.6, 5.7, null], "900 K": [0.058, 0.57, 5.5, null]}, "conductivity_over_relaxation_time_by_axis_1e18_per_ohm_m_s": {"best conducting": {"300 K": [0.07, 0.7, 6.5, null], "600 K": [0.068, 0.67, 6.4, null], "900 K": [0.065, 0.64, 6.1, null]}, "second": {"300 K": [0.065, 0.64, 6.0, null], "600 K": [0.062, 0.62, 5.8, null], "900 K": [0.059, 0.59, 5.6, null]}, "third": {"300 K": [0.053, 0.53, 4.9, null], "600 K": [0.051, 0.51, 4.8, null], "900 K": [0.049, 0.49, 4.7, null]}}, "fermi_level_above_the_conduction_band_bottom_eV": {"300 K": [-0.05, 0.02, 0.17, null], "600 K": [-0.16, -0.03, 0.15, null], "900 K": [-0.29, -0.1, 0.13, null]}, "conductivity_mass_in_electron_masses": {"300 K": [0.45, 0.45, 0.48, null], "600 K": [0.47, 0.47, 0.5, null], "900 K": [0.49, 0.49, 0.51, null]}, "seebeck_mass_in_electron_masses": {"300 K": [0.44, 0.44, 0.45, null], "600 K": [0.44, 0.45, 0.45, null], "900 K": [0.45, 0.45, 0.46, null]}, "highest_power_factor_over_relaxation_time_1e10_W_per_m_K2_s": {"300 K": 2.7, "600 K": 7.5, "900 K": 13}, "doping_at_that_power_factor_per_cm3": {"300 K": 3e+19, "600 K": 7e+19, "900 K": 1e+20}, "seebeck_coefficient_at_that_power_factor_microvolt_per_K": {"300 K": -130, "600 K": -135, "900 K": -139}, "gap_of_these_bands_eV": 5.46}, "ground_state": {"method": "r²SCAN", "program": "dft", "energy_above_hull_meV_per_atom": 0, "magnetic_order": "none"}, "notes_on_the_results": {"notes": ["The bands are r²SCAN's, corrected by a fit to HSE06's own levels at 40 k-points. Near the edges the fit misses a point that is left out of it by about 2 meV, on average.", "The bands have a gap of 5.46 eV, against a gap of 4.34 eV in r²SCAN with spin–orbit coupling.", "Within 0.3 eV of their bottom, the conduction bands have minima at Γ (one valley).", "A null Seebeck coefficient at one doping is where the Fermi level would lie over 0.5 eV beyond the gap, which wasn't calculated."]}, "run_times": {"this_property": ["r²SCAN+SOC single point with band energies, 8 runs (16 atoms, 45 k-points): from 15 s (bands at 10 k-points) to 53 s (bands at 88 k-points) on 16 vCPUs (AMD EPYC), summing to 4.1 min.", "Gaussian-process model of a hybrid's correction to the bands, 3 runs: 2 to 4 s each on 4 vCPUs (AMD EPYC), summing to 9 s.", "HSE06+SOC single point with band energies, 4 runs (16 atoms, 3×3×3 k-mesh, light settings): from 45 s (bands at 6 k-points) to 66 s (bands at 9 k-points) on 32 vCPUs (AMD EPYC), summing to 3.7 min.", "BoltzTraP2, band interpolation and Boltzmann transport (16 atoms, 11 bands, 440 irreducible k-points): 7 s on 4 vCPUs (AMD EPYC).", "BoltzTraP2, band interpolation and search for valleys (16 atoms, 11 bands, 440 irreducible k-points): 4 s on 4 vCPUs (AMD EPYC).", "Together these used 3.1 vCPU-hours."]}}